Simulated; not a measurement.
{"formula": "MnPd3Cu3", "space_group": "P6_3/m", "property": "orbital make-up of the electronic states", "method": {"name": "r²SCAN, with Löwdin's projections of the states", "program": "our DFT code", "known_error": "In our tests on 61 crystals, our DFT code and VASP agreed within 0.05 eV on a centre and 1 point on a share nine times in ten, but another choice of orbitals often changes a share by 10 to 60% of itself, and typically moves a centre by 0.1 eV, or by 0.3 for an early metal's d and 0.7 for a metal's p."}, "notes": ["Our DFT code projects the states on free atoms' orbitals, made orthogonal by Löwdin's method, and our own script averages over energy, so counts and shares are approximate.", "A shell's centre is the mean energy of the middle 80% of its filled states, over all its element's atoms, and its marks are the means around their 10% and 90% points. Its count includes its share of the bonds, so a formally empty shell has one too.", "Energies are from the Fermi level, and states are counted down to −12 eV. A shell may have gaps between its marks, so its centre is a mean and needn't be a level. Weight in a distant band can pull a mark far out, and the centre too.", "Densities of states are of both spins, and are converged to about 5%, except beside narrow peaks and in dips. Those at the Fermi level are averaged over about 0.1 eV, so beside a steep edge they take in its tail.", "The remaining notes are on the crystal's structure and ground state.", "r²SCAN can give a metal moments that are too large, or that the real one lacks, and can choose the wrong order."], "caution": "Some of these results are doubtful; see the notes after them.", "values": {"filled_shells": {"Mn 3d": {"electrons_per_atom": 5.5, "centre_eV": -3.21, "lower_mark_eV": -4.9, "upper_mark_eV": -1.3}, "Pd 4d": {"electrons_per_atom": 9.4, "centre_eV": -2.87, "lower_mark_eV": -4.9, "upper_mark_eV": -0.9}, "Cu 3d": {"electrons_per_atom": 9.8, "centre_eV": -2.67, "lower_mark_eV": -4.2, "upper_mark_eV": -1.4}}, "states_at_the_fermi_level_per_eV_per_atom": 0.28, "mean_states_per_eV_per_atom_in_ranges_from_the_fermi_level": {"−1.5 to 0 eV": 1.13, "−0.3 to 0 eV": 0.35, "0 to 0.3 eV": 0.28, "0 to 1.5 eV": 0.36}, "shares_at_the_fermi_level_percent": {"Pd 4d": 34, "Cu 3d": 13, "Mn 3d": 11, "the rest": 42}, "states_at_the_fermi_level_per_eV_per_atom_of_its_element": {"Mn 3d": 0.22, "Pd 4d": 0.22, "Cu 3d": 0.088}}, "structure": {"cell": {"a": 7.017, "c": 4.437}, "sites": [["Mn", "2c", "1/3", "2/3", 0.25], ["Pd", "6h", 0.0479, 0.2531, 0.25], ["Cu", "6h", 0.4789, 0.3769, 0.25]], "relaxed_in": "r²SCAN", "starting_structure": "a calculated one from the Alexandria database"}, "ground_state": {"method": "r²SCAN", "program": "our DFT code", "energy_above_hull_meV_per_atom": 88, "magnetic_order": "ferromagnetic"}, "notes_on_the_results": {"notes": ["Within 1.5 eV of the Fermi level the density of states, per eV and atom and averaged over about 0.1 eV, is highest (2.21) at −1.05 eV. Within 1.5 eV of the Fermi level it is lowest (0.25) at +0.10 eV.", "The rest of the states lies in shells that aren't named, such as most elements' outer s, or in no orbital, as between the atoms. At the Fermi level it is so large that the named shells are a poor description. Most metals' empty p shells aren't projected on, so their neighbours' counts and shares take in part of that weight."]}, "run_times": {"this_property": ["Our DFT code, r²SCAN single point with density of states (14 atoms, 288 k-points, 1,815-point k-mesh for the density of states, spin-polarised): 56 s on 16 vCPUs (Intel Xeon)."]}}